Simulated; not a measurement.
{"formula": "Y2Ti2O7", "space_group": "Cmc2_1", "property": "electronic permittivity and Born charges", "method": {"name": "HSE06 perturbation theory, with the ions held, on the structure from r²SCAN", "program": "dft", "known_error": "In our tests of HSE06 on 19 crystals without moments, the electronic permittivity was typically 2% from the measured one, and at worst 35% too low."}, "notes": ["The indices and the reflectance, at normal incidence, hold well below the gap and above the vibrations, and the polarisability is by Clausius and Mossotti's relation. A single permittivity is a mean over directions, and the single index and the reflectance follow from the mean electronic permittivity. The principal indices are listed lowest first, and the birefringence is their spread.", "Tensors have x along a and y in the plane of a and b, and a Born tensor is that of the atom at its site's listed position, with a row for each direction of the field. An element's sites are numbered in the structure's order.", "The structure's stability wasn't tested in HSE06.", "The remaining notes are on the crystal's structure and ground state.", "In a wide-gap oxide of Ti, V, Nb, Ta, Mo or W, the gap in r²SCAN is typically 0 to 15% below the measured edge of absorption, by our tests."], "caution": "The crystal's structure or ground state is in some doubt; see the notes after the results.", "structure": {"cell": {"a": 3.704, "b": 25.003, "c": 5.611}, "sites": [["Y", "4a", 0, 0.0472, 0], ["Y", "4a", 0, 0.206, 0.4433], ["Ti", "4a", 0, 0.3377, 0.5011], ["Ti", "4a", 0, 0.4338, 0.0271], ["O", "4a", 0, 0.046, 0.5845], ["O", "4a", 0, 0.1476, 0.0683], ["O", "4a", 0, 0.2771, 0.707], ["O", "4a", 0, 0.2982, 0.235], ["O", "4a", 0, 0.3711, 0.8945], ["O", "4a", 0, 0.4113, 0.3652], ["O", "4a", 0, 0.4789, 0.7551]], "relaxed_in": "r²SCAN", "starting_structure": "a guess, made by putting other elements into another crystal's structure, and relaxing or resizing it with learned potentials"}, "values": {"electronic_permittivity": 4.46, "refractive_index": 2.11, "principal_refractive_indices": [2.103, 2.106, 2.126], "birefringence": 0.022, "reflectance_below_the_gap": 0.128, "electronic_polarisability_Å3_per_formula_unit": 16.6, "electronic_permittivity_tensor": [[4.52, 0, 0], [0, 4.43, 0], [0, 0, 4.42]], "born_charges_e": [{"site": "Y1", "mean": 3.9, "tensor": [[4.13, 0, 0], [0, 3.79, -0.23], [0, -0.51, 3.78]]}, {"site": "Y2", "mean": 4.16, "tensor": [[4.05, 0, 0], [0, 4.23, 0.46], [0, 0.27, 4.2]]}, {"site": "Ti1", "mean": 5.12, "tensor": [[5.68, 0, 0], [0, 4.91, 0.24], [0, -0.51, 4.76]]}, {"site": "Ti2", "mean": 4.76, "tensor": [[4.71, 0, 0], [0, 4.65, -0.43], [0, -0.11, 4.92]]}, {"site": "O1", "mean": -2.61, "tensor": [[-3.97, 0, 0], [0, -1.79, -0.02], [0, 0.02, -2.06]]}, {"site": "O2", "mean": -2.72, "tensor": [[-4.72, 0, 0], [0, -1.87, -0.06], [0, -0.3, -1.58]]}, {"site": "O3", "mean": -2.65, "tensor": [[-2.21, 0, 0], [0, -2.97, 0.24], [0, 0.5, -2.77]]}, {"site": "O4", "mean": -2.38, "tensor": [[-1.63, 0, 0], [0, -2.33, -0.76], [0, -0.95, -3.17]]}, {"site": "O5", "mean": -2.26, "tensor": [[-1.37, 0, 0], [0, -3.34, -1.08], [0, -0.97, -2.07]]}, {"site": "O6", "mean": -2.71, "tensor": [[-2.39, 0, 0], [0, -2.78, 0.83], [0, 0.72, -2.96]]}, {"site": "O7", "mean": -2.62, "tensor": [[-2.29, 0, 0], [0, -2.52, 0.85], [0, 0.77, -3.05]]}]}, "measured": ["Measured on Y2Ti2O7 (Fd-3m): refractive index 2.34 (quoted bulk value)."], "ground_state": {"method": "r²SCAN", "program": "dft", "energy_above_hull_meV_per_atom": 61, "magnetic_order": "none"}, "notes_on_the_results": {"notes": ["The remaining notes are on the crystal's structure and ground state.", "The crystal lies 61 meV per atom above another structure of this formula, one built by analogy with a form of Nd₂Ti₂O₇, in space group P2_1.", "Another structure of this formula, a measured one (COD 4030878) in space group Fd-3m, lies 52 meV per atom below the crystal."]}, "run_times": {"this_property": ["HSE06 single point (22 atoms, 15 k-points): 15 s on 16 vCPUs (AMD EPYC).", "HSE06 DFPT permittivity and Born charges with their ground state (22 atoms, 15 k-points, further k-points of its own for the field's response): 86 s on 16 vCPUs (Intel Xeon).", "Together these used 27 vCPU-minutes."]}}